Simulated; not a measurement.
{"formula": "Sc5Sb3", "space_group": "P6_3/mcm", "property": "a calculation that gave no result", "of": {"calculation": "magnetocrystalline anisotropy", "settings": {"functional": "r2SCAN", "self-consistent": false}}, "method": {"name": "magnetocrystalline anisotropy, for the crystal as relaxed in r²SCAN", "program": "dft"}, "notes": ["The remaining notes are on the crystal's structure and ground state.", "r²SCAN can give a metal moments that are too large, or that the real one lacks, and can choose the wrong order."], "caution": "The crystal's structure or ground state is in some doubt; see the notes after the results.", "structure": {"cell": {"a": 8.453, "c": 5.914}, "sites": [["Sc", "4d", "1/3", "2/3", 0], ["Sc", "6g", 0.2466, 0, 0.25], ["Sb", "6g", 0.6137, 0, 0.25]], "relaxed_in": "r²SCAN", "starting_structure": "a calculated one from the Open Quantum Materials Database"}, "ground_state": {"method": "r²SCAN", "program": "dft", "energy_above_hull_meV_per_atom": 10, "magnetic_order": "ferromagnetic", "kind_of_order_is_decided_in_this_method": false}, "notes_on_the_results": {"notes": ["The anisotropy is not settled, since the spins' response to spin–orbit coupling could not be solved.", "The remaining notes are on the crystal's structure and ground state.", "The crystal lies 10 meV per atom above another structure of this formula, one from the Materials Project in space group Pnma.", "The magnetic order is undecided, since the lowest states are too close to rank with confidence."]}, "run_times": {"this_calculation": ["r²SCAN single point with force-theorem magnetic anisotropy, stopped by an error (16 atoms, 175 k-points, spin-polarised): 69 s on 16 vCPUs (Intel Xeon)."]}}